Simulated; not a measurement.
{"formula": "Ba2AuZn", "space_group": "Amm2", "property": "electric field gradients and quadrupole couplings", "method": {"name": "r²SCAN", "program": "dft", "known_error": "These runs use's own PAW data, which differ from the ground state's."}, "notes": ["The gradients are for atoms at rest. Vzz is the tensor's principal value of largest size. A coupling is the size of eQVzz/h, for the isotope's tabulated quadrupole moment Q (Stone, IAEA, INDC(NDS)-0833, 2021). A site's number counts its element's sites in the structure's order.", "Spin–orbit coupling is left out, which can move the gradients at and beside Au. In our tests it moved some heavy elements' by next to nothing, and Bi's in Bi₂Se₃ by over half."], "caution": "Some of these results are doubtful; see the notes after them.", "values": {"sites": {"Ba1": {"Vzz_1e21_V_per_m2": -3.14, "asymmetry": 0.35, "isotope": "137Ba", "quadrupole_coupling_size_MHz": 17.9, "highest_NQR_line_MHz": 9.15}, "Ba2": {"Vzz_1e21_V_per_m2": -4.86, "asymmetry": 0.84, "isotope": "137Ba", "quadrupole_coupling_size_MHz": 27.7, "highest_NQR_line_MHz": 15.4}, "Au": {"Vzz_1e21_V_per_m2": -17.9, "asymmetry": 0.96, "Vzz_axis": "along a", "isotope": "197Au", "quadrupole_coupling_size_MHz": 237, "highest_NQR_line_MHz": 135}, "Zn": {"Vzz_1e21_V_per_m2": 3.73, "asymmetry": 0.8, "isotope": "67Zn", "quadrupole_coupling_size_MHz": 11.0, "highest_NQR_line_MHz": 3.01}}}, "structure": {"cell": {"a": 4.761, "b": 4.761, "c": 12.207}, "sites": [["Ba", "2a", 0, 0, 0], ["Ba", "2b", 0.5, 0, 0.2821], ["Au", "2a", 0, 0, 0.6974], ["Zn", "2b", 0.5, 0, 0.5847]], "relaxed_in": "r²SCAN", "starting_structure": "a calculated one from the Alexandria database"}, "ground_state": {"method": "r²SCAN", "program": "dft", "energy_above_hull_meV_per_atom": 18, "magnetic_order": "none"}, "notes_on_the_results": {"notes": ["By Löwdin's projections in the DFT code, Au's d orbitals hold 9.72 electrons, and dxy + dx²−y² − (dxz + dyz)/2 − dz² is 0.00, with z along the axis of Vzz. These counts move charge from anions to cations, so they compare only between sites with like neighbours, and to about 0.03 electron. A positive imbalance makes Vzz more positive, but uneven p orbitals, which aren't counted, often outweigh it.", "The gradient at Au is less sure than the known error says. Those of linear gold(I) were 11 to 38% too small, and those of square-planar gold(III) up to 1.9 mm/s off, most of all where the measured one is near zero.", "At Ba1, Ba2 and Zn, a coarser mesh of k-points may change the gradient by up to a quarter, or by 0.04 × 10²¹ V/m² where it is small.", "Where the asymmetry is near 1, Vzz's sign and axis say little.", "The remaining notes are on the crystal's structure and ground state.", "Another structure of this formula, one from Alexandria in space group R3m, lies 12 meV per atom below the crystal."]}, "run_times": {"this_property": ["r²SCAN single point with electric field gradients (4 atoms, 7,776 k-points): 1.8 min on 16 vCPUs (Intel Xeon).", "r²SCAN single point with electric field gradients on a coarser k-mesh as a check (4 atoms, 2,880 k-points): 1.9 min on 4 vCPUs (Intel Xeon).", "r²SCAN single point (4 atoms, 1,512 k-points): 53 s on 4 vCPUs (AMD EPYC).", "Together these used 39 vCPU-minutes."]}}